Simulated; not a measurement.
{"formula": "LaPO4", "space_group": "P2_1/c", "property": "the elastic constants, and the bulk, shear and Young's moduli", "method": {"name": "small strains, starting from the crystal as relaxed in r²SCAN", "program": "our DFT code", "run_in": "r²SCAN", "as_run": ["Our DFT code strained the relaxed crystal, in r²SCAN."], "in_general": "The cell is strained slightly along each independent direction, its atoms are relaxed, and the elastic constants are read from the stresses, in the ground state's own method and magnetic order. The moduli are Hill's means for a dense polycrystal at 0 K. They say how a perfect crystal gives at first, and nothing of when it yields or breaks. Our DFT code, VASP or ABINIT gives the forces and stresses, and our own scripts fit the constants to them. Outside our DFT code they also relax the atoms, and they correct VASP's stress for its cutoff."}, "notes": ["Our DFT code strained the relaxed crystal, in r²SCAN."], "values": {"bulk_modulus_in_GPa": 116, "shear_modulus_in_GPa": 54, "Young's_modulus_in_GPa": 139}, "structure": {"cell": {"a": 6.511, "b": 7.098, "c": 8.299, "beta": 126.42}, "sites": [["La", "4e", 0.1818, 0.16, 0.2826], ["P", "4e", 0.3078, 0.6637, 0.1953], ["O", "4e", 0.1172, 0.6694, 0.6194], ["O", "4e", 0.1959, 0.5078, 0.2507], ["O", "4e", 0.3292, 0.6074, 0.0264], ["O", "4e", 0.4187, 0.215, 0.1291]], "relaxed_in": "r²SCAN", "starting_structure": "a measured one from the Crystallography Open Database"}, "notes_on_the_results": {"notes": ["Elastic constants in GPa (atoms relaxed under strains of about 1%, x along a and y in the plane of a and b): C₁₁ = 252, C₁₂ = 74.2, C₁₃ = 71.2, C₂₂ = 206, C₂₃ = 69.7, C₃₃ = 183, C₄₄ = 46.8, C₅₅ = 44.6, C₆₆ = 47.2, C₁₅ = −3.0, C₂₅ = −16.4, C₃₅ = −16.5, C₄₆ = −12.2.", "A polycrystal, by Hill's mean: bulk modulus 116 GPa, shear modulus 53.5 GPa, Young's modulus 139 GPa, Poisson's ratio 0.30."]}, "run_times": {"this_calculation": ["Our DFT code, r²SCAN relaxation in a fixed cell for the elastic constants, 9 runs (24 atoms, 60 k-points): from 11 s (1 step) to 4.4 min (6 steps) on 16 vCPUs, summing to 14 min."]}}